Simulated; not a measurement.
{"formula": "TiCr2", "space_group": "P6_3/mmc", "property": "relaxed structure and ground state", "method": {"name": "LAK", "program": "VASP 6.6.1", "in_general": "The crystal is relaxed with density functional theory in VASP, a plane-wave PAW code, using LAK, a meta-GGA functional, with spin. DFT starts from a learned potential's guess (PET-MAD or PET-OMat) where that lies near the starting structure, and from the starting structure too where the guess goes far. A few collinear magnetic orders are tried wherever a moment survives, and the relaxation keeps the starting symmetry unless such an order lowers it. All this is at 0 K, for perfectly ordered crystals, without zero-point energy, spin–orbit coupling, a Hubbard U or long-range dispersion forces. VASP gives the energies, forces and stresses, and our own optimiser moves the atoms and the cell, with the stress corrected for the finite cutoff."}, "caution": "Some of these results are doubtful; see the notes after them.", "structure": {"cell": {"a": 5.208, "c": 8.047}, "sites": [["Ti", "4f", "1/3", "2/3", 0.0645], ["Cr", "2a", 0, 0, 0], ["Cr", "6h", 0.8255, 0.651, 0.25]], "relaxed_in": "LAK", "starting_structure": "a measured one from the Crystallography Open Database", "before_relaxation": {"space_group": "P6_3/mmc", "cell": {"a": 4.932, "c": 8.005}, "sites": [["Ti", "4f", "1/3", "2/3", 0.0625], ["Cr", "2a", 0, 0, 0], ["Cr", "6h", 0.833, 0.666, 0.25]]}}, "values": {"volume_Å3_per_atom": 15.75, "density_g_per_cm3": 5.34, "formation_energy_eV_per_atom": 0.228, "band_gap_eV": 0.0, "magnetic_order": "antiferromagnetic", "net_spin_moment_μB_per_formula_unit": 0.0, "largest_atomic_spin_moment_μB": 2.69}, "measured": ["Measured at an unlisted temperature: a = 4.932 Å and c = 8.005 Å (Dopovidi Akademii Nauk Ukrains'koi RSR, Seriya A: Fiziko-Tekhnichni ta Matematichni Nauki, page 837, 1970; COD 1525361). The relaxed volume is 12.1% larger. In the measured cell, the relaxed fractional coordinates put every atom within 0.07 Å of its measured place."], "notes_on_the_results": {"notes": ["Relaxed TiCr₂: space group P6_3/mmc, 12 atoms in the primitive cell, 15.75 Å³ per atom, 5.34 g/cm³", "Neighbours: Ti has 12 Cr (3 at 2.91, 6 at 3.00 and 3 at 3.05 Å) and 4 Ti (1 at 2.99 and 3 at 3.18 Å). Cr1 has 6 Cr at 2.55 Å and 6 Ti at 3.05 Å [icosahedron]. Cr2 has 6 Cr (2 at 2.48, 2 at 2.55 and 2 at 2.73 Å) and 6 Ti (2 at 2.91 and 4 at 3.00 Å) [icosahedron].", "Formation energy: 0.228 eV per atom, from ω-Ti (space group P6/mmm, ferrimagnetic in LAK, unlike the real metal; LAK puts this form 16 meV per atom lower than hcp Ti) and antiferromagnetic bcc Cr (space group Im-3m).", "Magnetism: antiferromagnetic, with no net moment. Spins are opposed in 2/3 of the Cr2–Cr2 pairs at 2.48 Å and in all of the Cr1–Cr2 pairs at 2.55 Å. The moments within atomic spheres, whose radii are about 0.4 of each atom's shortest bond and so grow with it, are Ti ±0.05; Cr1 ±2.65; Cr2 ±2.69 and ±2.60 μB.", "This is the lowest state found from 33 collinear starts (five more did not converge). On one structure close to the final one, rougher runs with fewer k-points give the states these energies in meV per Cr, by the share of pairs that are opposed: this order (2/3 of Cr2–Cr2 at 2.48 Å and all of Cr1–Cr2 at 2.55 Å), −73; 2/3 of Cr2–Cr2 at 2.48 Å and 2/3 of Cr1–Cr2 at 2.55 Å, −45; none of Cr2–Cr2 at 2.48 Å and all of Cr1–Cr2 at 2.55 Å, 0. With each relaxed and with the full k-points, this state lies 92 meV per Cr below the state that parallel spins led to. Some spins of a parallel start turned over by themselves, so there is no relaxed parallel state to compare with. The list leaves out further states, from +10.5 up.", "By our own fit to the orders' energies, the couplings compete. So a non-collinear order, which this search leaves out, is likely to be lower.", "This order strains the crystal by up to 1.9% and shifts atoms by up to 0.06 Å, which is averaged out in the structure above.", "Band gap (LAK): none, so it is a metal. The density of states at the Fermi level, averaged over about 0.1 eV, is 0.78 per eV per atom."]}, "run_times": {"this_calculation": ["VASP, LAK single point, 15 runs (12 atoms, light settings): from 9.2 min (196 k-points) to 4.8 h (196 k-points, spin-polarised) on 4 vCPUs, summing to 16 h.", "VASP, LAK single point, 25 runs (spin-polarised): from 7.8 min (12 atoms, 196 k-points, light settings) to 5.7 h (24 atoms, 96 k-points, light settings) on 16 vCPUs, summing to 40 h.", "VASP, LAK single point (24 atoms, 160 k-points, spin-polarised): 57 min on 32 vCPUs (AMD EPYC).", "The learned potential PET-OMat, finite-difference Hessian to precondition DFT's relaxation, 10 runs: from 8 s (12 atoms) to 14 s (24 atoms) on 4 vCPUs, summing to 1.9 min.", "VASP, LAK relaxation, 7 runs (spin-polarised): from 25 min (12 atoms, 108 k-points, 5 steps) to 5.2 h (24 atoms, 60 k-points, 10 steps) on 16 vCPUs (AMD EPYC), summing to 13 h.", "VASP, LAK relaxation, 2 runs (24 atoms, spin-polarised): 2.3 h (160 k-points, 4 steps) and 3.2 h (60 k-points, 8 steps) on 32 vCPUs (AMD EPYC).", "VASP, LAK single point, unfinished, 3 runs (24 atoms, spin-polarised): from 6.0 h (96 k-points, light settings) to 6.0 h (128 k-points) on 16 vCPUs (AMD EPYC), summing to 18 h.", "VASP, LAK single point, with its SCF unconverged, 9 runs (12 atoms, 196 k-points, spin-polarised, light settings): 99 min to 3.5 h each on 16 vCPUs, summing to 22 h.", "VASP, check of an input that wasn't run, unfinished, 6 runs: 1 to 3 s each on 16 vCPUs, summing to 12 s.", "VASP, LAK relaxation, unfinished (24 atoms, 54 k-points, spin-polarised): 6.0 h on 16 vCPUs (Intel Xeon).", "VASP, LAK single point with band energies (24 atoms, 160 k-points, bands at 87 k-points, spin-polarised): 98 min on 32 vCPUs (AMD EPYC).", "Together these used 1912 vCPU-hours."]}}